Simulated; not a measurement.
{"film": "amorphous Ga₂O₃", "guest": "Co", "method": "Plane-wave PAW DFT in our DFT code, at Γ, in fixed periodic cells with one added atom of the guest. Many starts were proposed by a learned potential, and r²SCAN found every structure here, with a cutoff of 330 eV, coarse grids and a held total spin. Energies are single points at those structures, with a free spin and the program's search for lower electronic states, in r²SCAN, r²SCAN+rVV10 and PBEsol at 570 eV, and in HSE06 and DD-PBE0 at 510 eV. (The cutoffs are smooth, and the program's warnings quote their upper ends, 10% higher.) Another method may prefer another site, spin or path than r²SCAN's. DD-PBE0 is PBE0 with 1/ε∞ of exact exchange, here 0.29. A full shell with a wide gap was tested for a magnetic state only in r²SCAN. There is no spin–orbit coupling, and no thermal or zero-point term. A cell's highest filled and lowest empty Kohn–Sham levels are given where they lie at the guest, shifted for its images, which can put them outside the gap.", "cells": "The film is modelled by 6 periodic cells, with no surface, which were chosen from 8 for a low energy and a wide gap. First the learned potential PET-MAD-S 1.6 quenched them from the melt at a median rate of about 50 K/ps, with springs to keep hot anions from pairing. r²SCAN, in an earlier build of our DFT code, then aged each by keeping whichever of over 100 local disturbances lowered it, and r²SCAN+rVV10 relaxed it to zero stress. This record uses 2 of them.", "check_against_measurements": "We found no measured energy of solution or charge level to check these against. Ten ions' bonds in silica, two silicate glasses and As₂Se₃ were a mean of 3.7% from those in X-ray absorption, and mostly too long, which missed our mark of 3%. The measured ions have compensating charges nearby, which these lack, and six are in a glass of another composition.", "known_errors": "Cells scatter by a median 0.14 eV, and in 10 trials another seed's first search moved the stablest energy by a mean of 0.15 eV (each about 6% of a typical one), and at worst by 0.65 eV. In cells four times as large, 9 energies at charge +1 moved by a mean of 0.02 eV (about 1%), 16 at +2 by 0.10 eV (2%), and 10 at higher charges by 0.25 eV (5%), and at worst by 0.53 eV. About a tenth of charged sites have a potential that is centred away from the guest, and can be further off. VASP's r²SCAN, at the same structures, differed from 21 energies of solution by a mean of 0.04 eV (1.5%). A search twice as hard found a site over 0.1 eV lower for 16 of 81 charges, and ended that much higher for 3. Real films have rarer and deeper sites, and other defects, than a few small cells do, and their density may differ.", "film_alone": {"atoms_in_a_cell": {"Ga": 42, "O": 63}, "density_g_per_cm3": 5.33, "r²SCAN_permittivity_at_Γ_as_a_median_of_three_cells": {"static": 11.27, "optical": 3.47}, "gap_at_Γ_eV": {"r²SCAN": 2.6, "r²SCAN+rVV10": 2.55, "PBEsol": 1.95, "HSE06": 3.78, "DD-PBE0": 4.93}}, "definitions": "An energy of solution is that of moving one atom from its own crystal (ferromagnetic hcp Co, relaxed in each semilocal method on a dense mesh), or from the vacuum, to the lowest site found in a cell. Any electrons go to or from the middle of that method's gap. A real contact sets another Fermi level, and each eV higher adds the charge × 1 eV, so a negative energy needn't mean that the metal dissolves. A charge is the whole cell's, and needn't be the guest's oxidation state. Its images are corrected by Kumagai and Oba's scheme. Charges from −1 to +3 were tried. A learned potential relaxed over 100 starts in a cell, in its voids and its bonds, and at each charge r²SCAN relaxed the lowest few and some others. In cell 1 r²SCAN also started from low sites found there for Mn, Fe and Ag. In cell 2 r²SCAN also started from low sites found there for Al, Ni, Mg and Mn. The guest replaces no atom, so a slow reaction with the film could end lower. A charge has values only if r²SCAN leaves no loose electron, hole or spin in the film in at least half of the cells, though the film's own bonds may take up or give a pair of electrons. A level under 0 or over the gap lies in a band. Two of the film's atoms count as bonded up to 0.33 Å over their covalent radii's sum, unless both are Si, Ge, B or P and they share two or more N, O or C neighbours. A bond is listed as broken or made only if their distance also changes by over 0.5 Å, and a metal's contacts with metals, Si or Ge aren't listed.", "stablest_charge_at_mid-gap": {"r²SCAN": "+2", "r²SCAN+rVV10": "+2", "PBEsol": "+3", "HSE06": "+2", "DD-PBE0": "+2"}, "its_mean_energy_of_solution_eV": {"from_its_crystal": {"r²SCAN": -1.92, "r²SCAN+rVV10": -2.05, "PBEsol": -1.12}, "from_the_free_atom": {"r²SCAN": -6.55, "r²SCAN+rVV10": -6.94, "PBEsol": -6.94, "HSE06": -6.56, "DD-PBE0": -6.74}}, "references'_moments_μB": {"the_free_atom": 3.0, "an_atom_of_its_crystal": {"r²SCAN": 1.8, "r²SCAN+rVV10": 1.7, "PBEsol": 1.6}}, "mean_charge_levels_over_the_valence_edge_eV": {"r²SCAN": {"+3/+2": 1.04}, "r²SCAN+rVV10": {"+3/+2": 1.03}, "PBEsol": {"+3/+2": 1.22}, "HSE06": {"+3/+2": 1.36}, "DD-PBE0": {"+3/+2": 1.87}}, "methods_agree_on": {"the_stablest_charge": false, "the_sign_from_its_crystal": true, "the_sign_from_the_free_atom": true}, "by_charge": {"+2": {"mean_from_its_crystal_eV": {"r²SCAN": -1.92, "r²SCAN+rVV10": -2.05, "PBEsol": -0.87}, "mean_from_the_free_atom_eV": {"r²SCAN": -6.55, "r²SCAN+rVV10": -6.94, "PBEsol": -6.69, "HSE06": -6.56, "DD-PBE0": -6.74}, "r²SCAN_lowest_sites": {"cell 1": {"from_its_crystal_eV": -1.66, "charge_correction_in_that_eV": 0.54, "film's_bonds_changed": {"broken": {"Ga–O": 3}, "made": {"Ga–O": 2}}, "neighbours_Å": "O 1.92, O 1.98, O 2.03, O 2.09", "guest's_Bader_charge_e": 1.32, "cell's_moment_μB": 3.0, "guest's_Hirshfeld_moment_μB": 2.64, "highest_filled_level": {"over_the_film's_valence_edge_eV": 0.73, "share_on_the_guest": 0.84}, "atoms_within_3.6_Å_of_the_guest_xyz": "O -0.12 -0.05 -1.92; O 1.83 0.49 0.58; O -0.09 -1.62 1.22; O -0.59 1.20 1.60; Ga 1.82 -1.05 1.77; Ga 1.34 1.82 1.77; O -1.01 -2.77 -1.06; Ga -1.69 -0.59 -2.76; Ga 1.45 -0.51 -2.98; Ga -2.41 1.56 1.74; O 0.35 2.89 -1.72; O 1.35 0.29 3.09; Ga -0.60 0.17 3.33; Ga -2.00 -2.08 1.96; Ga -0.09 -3.47 0.53; O -3.38 0.95 0.23"}, "cell 2": {"from_its_crystal_eV": -2.18, "charge_correction_in_that_eV": 0.36, "film's_bonds_changed": {"broken": {"Ga–O": 21}, "made": {"Ga–O": 18}}, "neighbours_Å": "O 1.91, O 1.93, O 2.07, O 2.17, O 2.27", "guest's_Bader_charge_e": 1.32, "cell's_moment_μB": 3.0, "guest's_Hirshfeld_moment_μB": 2.6, "highest_filled_level": {"over_the_film's_valence_edge_eV": 1.14, "share_on_the_guest": 0.82}, "atoms_within_3.6_Å_of_the_guest_xyz": "O -0.41 0.54 1.78; O 1.10 1.26 -0.97; O 1.61 -1.29 0.08; O -1.08 -1.77 0.67; O -1.30 0.78 -1.69; Ga 0.42 0.42 -2.60; Ga -0.93 -1.16 2.53; Ga 2.18 -1.24 1.80; Ga -0.76 2.35 1.89; Ga -0.67 -3.17 -0.42; Ga -1.32 2.65 -1.45; Ga 2.08 -2.08 -1.56; O -1.86 2.78 0.34; O 2.02 -0.58 -2.68; Ga 2.83 1.75 -1.11; O 0.87 -1.91 2.86"}}}, "+3": {"mean_from_its_crystal_eV": {"r²SCAN": -1.66, "r²SCAN+rVV10": -1.81, "PBEsol": -1.12}, "mean_from_the_free_atom_eV": {"r²SCAN": -6.28, "r²SCAN+rVV10": -6.7, "PBEsol": -6.94, "HSE06": -6.03, "DD-PBE0": -6.14}, "r²SCAN_lowest_sites": {"cell 1": {"from_its_crystal_eV": -1.46, "charge_correction_in_that_eV": 1.2, "film's_bonds_changed": {"broken": {"Ga–O": 6}, "made": {"Ga–O": 3}}, "neighbours_Å": "O 1.80, O 1.80, O 1.82, O 1.89", "guest's_Bader_charge_e": 1.51, "cell's_moment_μB": 2.0, "guest's_Hirshfeld_moment_μB": 1.78, "highest_filled_level": {"over_the_film's_valence_edge_eV": -0.48, "share_on_the_guest": 0.67}, "lowest_empty_level": {"over_the_film's_valence_edge_eV": 1.31, "share_on_the_guest": 0.78}, "atoms_within_3.6_Å_of_the_guest_xyz": "O 0.61 -1.24 -1.14; O 0.10 -1.27 1.27; O -0.84 1.17 1.11; O -0.44 1.26 -1.34; O -2.63 -0.83 -0.79; Ga -0.93 2.71 -0.18; Ga -2.19 0.65 -1.77; Ga 0.66 -2.81 0.20; Ga -1.04 -1.23 2.73; Ga 1.72 -0.89 -2.56; Ga -2.87 0.96 1.34; O -2.86 1.92 -0.45; O -1.12 -3.32 -0.30; O -2.76 -0.73 2.10"}, "cell 2": {"from_its_crystal_eV": -1.86, "charge_correction_in_that_eV": 0.94, "film's_bonds_changed": {"broken": {"Ga–O": 21}, "made": {"Ga–O": 16}}, "neighbours_Å": "O 1.80, O 1.81, O 1.82, O 1.85", "guest's_Bader_charge_e": 1.46, "cell's_moment_μB": 2.0, "guest's_Hirshfeld_moment_μB": 1.73, "highest_filled_level": {"over_the_film's_valence_edge_eV": -0.19, "share_on_the_guest": 0.61}, "lowest_empty_level": {"over_the_film's_valence_edge_eV": 1.22, "share_on_the_guest": 0.5}, "atoms_within_3.6_Å_of_the_guest_xyz": "O -0.98 -1.45 0.42; O 0.62 1.39 -0.99; O 1.51 -1.01 -0.14; O -0.81 0.77 1.48; Ga 1.79 -1.02 1.71; Ga -0.13 0.57 -2.74; Ga -1.34 -0.97 2.29; O -1.81 1.03 -1.98; Ga 1.63 -1.95 -1.86; Ga -1.09 -3.00 -0.52; O 1.51 -0.39 -2.85; O 0.48 -1.69 2.74; Ga -1.22 2.57 1.61; Ga 2.35 1.95 -1.25; O 2.43 0.75 2.15"}}}}, "charges_with_no_value": {"−1": "In r²SCAN an electron lies in the film, away from the guest, in most or all of the cells.", "0": "In r²SCAN an electron lies in the film, away from the guest, in most or all of the cells.", "+1": "In r²SCAN an electron lies in the film, away from the guest, in most or all of the cells."}, "run_times": ["the guest's starting places, by geometry alone, 2 runs: 9 to 13 s each on 4 vCPUs (Intel Xeon).", "relaxations with a learned potential, and not DFT, 20 runs (106 atoms): 5 to 20 s each on one shared H100.", "relaxations at each charge, in r²SCAN at the searches' cutoff, in our DFT code (106 atoms): 194 s on one H100.", "relaxations at each charge, in r²SCAN at the searches' cutoff, in our DFT code, 5 runs (106 atoms): 550 to 2,739 s each on 4 vCPUs (AMD EPYC 9755).", "relaxations of the film with the guest taken out, in r²SCAN at the searches' cutoff, in our DFT code, 5 runs (105 atoms): 147 to 273 s each on 4 vCPUs (AMD EPYC 9755).", "single points in r²SCAN, with the search for lower states, in our DFT code, 5 runs (105 atoms): 90 to 135 s each on 8 vCPUs (AMD EPYC 9755).", "single points in r²SCAN, then r²SCAN+rVV10, then PBEsol, with the search for lower states, in our DFT code, 6 runs (105 to 106 atoms): 54 to 802 s each on 8 vCPUs (AMD EPYC, AMD EPYC 9755).", "single points in HSE06, then DD-PBE0, with the search for lower states, in our DFT code, 2 runs (105 atoms): 13 s each on one H200.", "single points in HSE06, then DD-PBE0, with the search for lower states, in our DFT code, 4 runs (106 atoms): 34 to 61 s each on one H100.", "relaxations at each charge, in r²SCAN at the searches' cutoff, in our DFT code (106 atoms): 4,027 s on 16 vCPUs (AMD EPYC 9755).", "the free atom in r²SCAN, in our DFT code (1 atoms): 367 s on 8 vCPUs (AMD EPYC).", "the free atom in r²SCAN+rVV10, in our DFT code (1 atoms): 169 s on 8 vCPUs (AMD EPYC).", "the free atom in PBEsol, in our DFT code (1 atoms): 37 s on 8 vCPUs (AMD EPYC).", "the free atom in HSE06, in our DFT code (1 atoms): 197 s on 8 vCPUs (AMD EPYC).", "the free atom in DD-PBE0, in our DFT code (1 atoms): 386 s on 8 vCPUs (Intel Xeon).", "the guest's own crystal, relaxed in r²SCAN, in our DFT code (2 atoms): 24 s on 8 vCPUs (AMD EPYC).", "the guest's own crystal, relaxed in r²SCAN+rVV10, in our DFT code (2 atoms): 17 s on 8 vCPUs (AMD EPYC).", "the guest's own crystal, relaxed in PBEsol, in our DFT code (2 atoms): 10 s on 8 vCPUs (AMD EPYC)."]}